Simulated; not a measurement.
{"formula": "Cu2HfTe2Se", "space_group": "C2/m", "property": "electronic permittivity and Born charges", "method": {"name": "HSE06 perturbation theory, with the ions held, on the structure from r²SCAN", "program": "dft", "known_error": "In our tests of HSE06 on 19 crystals without moments, the electronic permittivity was typically 2% from the measured one, and at worst 35% too low."}, "notes": ["The structure's stability wasn't tested in HSE06.", "The values leave out spin–orbit coupling.", "The remaining notes are on the crystal's structure and ground state.", "r²SCAN puts Cu's and Ag's filled d levels too high, so such a compound's gap is typically 0.6 to 1.1 eV too narrow, and can close."], "caution": "Some of these results are doubtful; see the notes after them.", "values": {"electronic_permittivity": null, "refractive_index": null, "principal_refractive_indices": null, "birefringence": null, "reflectance_below_the_gap": null, "electronic_polarisability_Å3_per_formula_unit": null, "electronic_permittivity_tensor": null, "born_charges_e": null}, "structure": {"cell": {"a": 19.885, "b": 4.021, "c": 7.238, "beta": 98.39}, "sites": [["Cu", "4i", 0.0451, 0, 0.1569], ["Cu", "4i", 0.287, 0, 0.5761], ["Hf", "4i", 0.3579, 0, 0.9488], ["Te", "4i", 0.2498, 0, 0.2166], ["Te", "4i", 0.419, 0, 0.6294], ["Se", "4i", 0.083, 0, 0.854]], "relaxed_in": "r²SCAN", "starting_structure": "a calculated one from the Open Quantum Materials Database"}, "ground_state": {"method": "r²SCAN", "program": "dft", "energy_above_hull_meV_per_atom": 14, "magnetic_order": "none"}, "notes_on_the_results": {"notes": ["Those differ slightly, which adds to the error of any difference between the runs, and can by itself fail a check.", "The numbers that follow are only as calculated, and are too unsure to count as results. The response to a field didn't converge with the k-points of our usual mesh, and no finer one was run.", "Electronic permittivity ε∞, with the ions held: 10.20 along b, and from 8.43 to 8.86 in the plane of a and c, with a mean of 9.16. Well below the gap and above the vibrations, the mean gives a refractive index of 3.027, and the birefringence is 0.289.", "Born charges in e, as means over directions: Cu1 +0.36 (principal values +0.07, +0.16 and +0.84), Cu2 +0.69 (principal values +0.41, +0.80 and +0.87), Hf +3.65 (principal values +2.71, +2.95 and +5.30), Te1 −1.92 (principal values −2.51, −1.84 and −1.42), Te2 −0.84 (principal values −1.28, −0.65 and −0.57), Se −1.94 (principal values −3.10, −1.95 and −0.79).", "Where the gap without exact exchange is narrow or closed, as it is here, HSE06's electronic permittivity can be far off."]}, "run_times": {"this_property": ["HSE06 single point (12 atoms, 36 k-points): 45 s on 16 vCPUs (Intel Xeon).", "HSE06 DFPT permittivity and Born charges with their ground state (12 atoms, 36 k-points): 23 min on 32 vCPUs (Intel Xeon).", "r²SCAN DFPT permittivity and Born charges with their ground state (12 atoms, 36 k-points): 3.4 min on 16 vCPUs (Intel Xeon).", "r²SCAN DFPT permittivity and Born charges with their ground state (12 atoms, 135 k-points, 375-point k-mesh for the density and further k-points of its own for the field's response): 5.2 min on 16 vCPUs (Intel Xeon).", "Together these used 15 vCPU-hours."]}}